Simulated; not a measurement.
{"formula": "MgTiO(BO3)", "space_group": "P2_1/c", "property": "altermagnetism and spin splitting", "method": {"name": "r²SCAN+U (U = 1.4 eV on Ti)", "program": "dft", "known_error": "Its classing of a given order agreed with a second analysis for all 137 antiferromagnets in our tests, so it is as sure as the calculated order and structure."}, "notes": ["In the calculated order, spins are opposed in all of the Ti–Ti pairs at 3.05 Å and in none at 3.08 Å. The real crystal's pattern can be another.", "The remaining notes are on the crystal's structure and ground state.", "r²SCAN+U can choose the wrong magnetic order, or give one to a crystal that really has none.", "A U can give moments to a compound with one d electron that really has none, as it does the metal SrVO₃, and VO₂, whose ions really pair.", "With a U, an order of the d orbitals can distort a crystal far more than it really does."], "values": {"is_altermagnet": false, "largest_spin_moment_within_a_sphere_μB": 0.69, "best_other_order_less_best_altermagnet_meV_per_magnetic_atom": -5.0}, "structure": {"cell": {"a": 3.14, "b": 9.323, "c": 9.982, "beta": 108.22}, "sites": [["Mg", "4e", 0.0642, 0.0982, 0.3093], ["Ti", "4e", 0.3139, 0.6222, 0.569], ["B", "4e", 0.3801, 0.1667, 0.6258], ["O", "4e", 0.1308, 0.0001, 0.8856], ["O", "4e", 0.2555, 0.2349, 0.4931], ["O", "4e", 0.3789, 0.0233, 0.6337], ["O", "4e", 0.4957, 0.7489, 0.2529]], "relaxed_in": "r²SCAN+U (U = 1.4 eV on Ti)", "starting_structure": "a calculated one from the Open Quantum Materials Database"}, "ground_state": {"method": "r²SCAN+U", "program": "dft", "energy_above_hull_meV_per_atom": 0, "magnetic_order": "antiferromagnetic"}, "notes_on_the_results": {"notes": ["It isn't an altermagnet, since a translation takes one spin's atoms to the other's, which makes the two spins' bands the same at every k-point. Of the orders that were searched, the best altermagnet lies 5 meV per Ti higher. That compares the best order of each sort on the structure and k-points of the search's rougher runs, and so leaves out what each gains by relaxing.", "The remaining notes are on the crystal's structure and ground state.", "The crystal's relaxation began in space group Pnma with 28 atoms in the primitive cell, and didn't keep that symmetry."]}}